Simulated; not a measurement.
{"series": "direct exchange between the top two layers, as the strain changes (dopant: Al; crystal: Si; face: (001)-2×1; cover: none)", "what_changes": "the strain", "about": "These values are gathered from the members' own records, and the series may have further members that aren't given here. A pair of members is compared in the methods that have both. The methods disagree on it if two put it in opposite orders, each by more than any stated margin, and it's otherwise too close to tell if one is within that margin. Signs are counted likewise. A percentage is null where the mean size is within the margin. Agreement between methods doesn't show that they're right.", "quantities": [{"quantity": "the barrier from the lowest earlier minimum on the surface to the saddle, in eV", "methods_and_checks": ["Plane-wave PAW DFT on slabs in the DFT code, with no zero-point terms. A learned potential proposed the structures, r²SCAN+rVV10 converged them, and any other method is a single point on those. This sort of step hasn't been checked against measurements. Where 17 of our saddles' energies from the gas were set against experiments, mostly for small molecules on silicon and metals, r²SCAN+rVV10 was off by 0.38 eV on average (70% of their mean size), and too low in 16. On the same structures the error was 0.30 eV (55%) in rev-vdW-DF2, 0.28 eV (51%) in RPBE. RPBE has no dispersion term, so can put a state that dispersion binds, as it does a large adsorbed molecule, far too high. The methods' agreement is therefore also counted without it."], "members": [{"member": "strained by −3.0% in its plane", "note": "Its own record lists a doubt.", "r²SCAN+rVV10": 1.14, "HSE06-D3(BJ)": 1.22, "rev-vdW-DF2": 0.9, "RPBE": 0.88}, {"member": "strained by −1.5% in its plane", "note": "Its own record lists a doubt.", "r²SCAN+rVV10": 1.34, "HSE06-D3(BJ)": 1.44, "rev-vdW-DF2": 1.09, "RPBE": 1.07}, {"member": "none", "note": "Its own record lists a doubt.", "r²SCAN+rVV10": 1.52, "HSE06-D3(BJ)": 1.65, "rev-vdW-DF2": 1.27, "RPBE": 1.24}, {"member": "strained by +1.5% in its plane", "note": "Its own record lists a doubt. In one of its states a bare dimer is flat, and the methods disagree on what that costs.", "r²SCAN+rVV10": 1.69, "HSE06-D3(BJ)": 1.84, "rev-vdW-DF2": 1.43, "RPBE": 1.4}, {"member": "strained by +3.0% in its plane", "note": "Its own record lists a doubt. In one of its states a bare dimer is flat, and the methods disagree on what that costs. The program warned of one of its states in HSE06-D3(BJ) and rev-vdW-DF2.", "r²SCAN+rVV10": 1.86, "HSE06-D3(BJ)": 1.89, "rev-vdW-DF2": 1.55, "RPBE": 1.57}], "agreement": {"margin": 0.03, "all methods but RPBE": {"on_each_member's_sign": {"agree": 5, "disagree": 0}, "on_each_pair's_order": {"agree": 10, "disagree": 0}}, "all methods": {"on_each_member's_sign": {"agree": 5, "disagree": 0}, "on_each_pair's_order": {"agree": 10, "disagree": 0}}, "HSE06-D3(BJ) against r²SCAN+rVV10": {"on_each_member's_sign": {"agree": 5, "disagree": 0}, "on_each_pair's_order": {"agree": 10, "disagree": 0}, "mean_difference": 0.098, "mean_absolute_difference_as_percent_of_the_mean_size": 6.5, "mean_absolute_difference_in_changes_between_members_as_percent_of_their_mean_size": 16.2}, "rev-vdW-DF2 against r²SCAN+rVV10": {"on_each_member's_sign": {"agree": 5, "disagree": 0}, "on_each_pair's_order": {"agree": 10, "disagree": 0}, "mean_difference": -0.262, "mean_absolute_difference_as_percent_of_the_mean_size": 17.4, "mean_absolute_difference_in_changes_between_members_as_percent_of_their_mean_size": 8.4}, "RPBE against r²SCAN+rVV10": {"on_each_member's_sign": {"agree": 5, "disagree": 0}, "on_each_pair's_order": {"agree": 10, "disagree": 0}, "mean_difference": -0.278, "mean_absolute_difference_as_percent_of_the_mean_size": 18.4, "mean_absolute_difference_in_changes_between_members_as_percent_of_their_mean_size": 4.5}}}, {"quantity": "the largest rise on the whole way from the reactants to the products, any desorption included, in eV", "methods_and_checks": ["Plane-wave PAW DFT on slabs in the DFT code, with no zero-point terms. A learned potential proposed the structures, r²SCAN+rVV10 converged them, and any other method is a single point on those. This sort of step hasn't been checked against measurements. Where 17 of our saddles' energies from the gas were set against experiments, mostly for small molecules on silicon and metals, r²SCAN+rVV10 was off by 0.38 eV on average (70% of their mean size), and too low in 16. On the same structures the error was 0.30 eV (55%) in rev-vdW-DF2, 0.28 eV (51%) in RPBE. RPBE has no dispersion term, so can put a state that dispersion binds, as it does a large adsorbed molecule, far too high. The methods' agreement is therefore also counted without it."], "members": [{"member": "strained by −3.0% in its plane", "note": "Its own record lists a doubt.", "r²SCAN+rVV10": 1.14, "HSE06-D3(BJ)": 1.22, "rev-vdW-DF2": 0.9, "RPBE": 0.88}, {"member": "strained by −1.5% in its plane", "note": "Its own record lists a doubt.", "r²SCAN+rVV10": 1.34, "HSE06-D3(BJ)": 1.44, "rev-vdW-DF2": 1.09, "RPBE": 1.07}, {"member": "none", "note": "Its own record lists a doubt.", "r²SCAN+rVV10": 1.52, "HSE06-D3(BJ)": 1.65, "rev-vdW-DF2": 1.27, "RPBE": 1.24}, {"member": "strained by +1.5% in its plane", "note": "Its own record lists a doubt. In one of its states a bare dimer is flat, and the methods disagree on what that costs.", "r²SCAN+rVV10": 1.69, "HSE06-D3(BJ)": 1.84, "rev-vdW-DF2": 1.43, "RPBE": 1.4}, {"member": "strained by +3.0% in its plane", "note": "Its own record lists a doubt. In one of its states a bare dimer is flat, and the methods disagree on what that costs. The program warned of one of its states in HSE06-D3(BJ) and rev-vdW-DF2.", "r²SCAN+rVV10": 1.86, "HSE06-D3(BJ)": 1.89, "rev-vdW-DF2": 1.55, "RPBE": 1.57}], "agreement": {"margin": 0.03, "all methods but RPBE": {"on_each_member's_sign": {"agree": 5, "disagree": 0}, "on_each_pair's_order": {"agree": 10, "disagree": 0}}, "all methods": {"on_each_member's_sign": {"agree": 5, "disagree": 0}, "on_each_pair's_order": {"agree": 10, "disagree": 0}}, "HSE06-D3(BJ) against r²SCAN+rVV10": {"on_each_member's_sign": {"agree": 5, "disagree": 0}, "on_each_pair's_order": {"agree": 10, "disagree": 0}, "mean_difference": 0.098, "mean_absolute_difference_as_percent_of_the_mean_size": 6.5, "mean_absolute_difference_in_changes_between_members_as_percent_of_their_mean_size": 16.2}, "rev-vdW-DF2 against r²SCAN+rVV10": {"on_each_member's_sign": {"agree": 5, "disagree": 0}, "on_each_pair's_order": {"agree": 10, "disagree": 0}, "mean_difference": -0.262, "mean_absolute_difference_as_percent_of_the_mean_size": 17.4, "mean_absolute_difference_in_changes_between_members_as_percent_of_their_mean_size": 8.4}, "RPBE against r²SCAN+rVV10": {"on_each_member's_sign": {"agree": 5, "disagree": 0}, "on_each_pair's_order": {"agree": 10, "disagree": 0}, "mean_difference": -0.278, "mean_absolute_difference_as_percent_of_the_mean_size": 18.4, "mean_absolute_difference_in_changes_between_members_as_percent_of_their_mean_size": 4.5}}}, {"quantity": "the reaction energy, in eV", "methods_and_checks": ["Plane-wave PAW DFT on slabs in the DFT code, with no zero-point terms. A learned potential proposed the structures, r²SCAN+rVV10 converged them, and any other method is a single point on those. This sort of step hasn't been checked against measurements. Where 17 of our saddles' energies from the gas were set against experiments, mostly for small molecules on silicon and metals, r²SCAN+rVV10 was off by 0.38 eV on average (70% of their mean size), and too low in 16. On the same structures the error was 0.30 eV (55%) in rev-vdW-DF2, 0.28 eV (51%) in RPBE. RPBE has no dispersion term, so can put a state that dispersion binds, as it does a large adsorbed molecule, far too high. The methods' agreement is therefore also counted without it."], "members": [{"member": "strained by −3.0% in its plane", "note": "Its own record lists a doubt.", "r²SCAN+rVV10": -0.55, "HSE06-D3(BJ)": -0.61, "rev-vdW-DF2": -0.48, "RPBE": -0.45}, {"member": "strained by −1.5% in its plane", "note": "Its own record lists a doubt.", "r²SCAN+rVV10": -0.57, "HSE06-D3(BJ)": -0.6, "rev-vdW-DF2": -0.5, "RPBE": -0.48}, {"member": "none", "note": "Its own record lists a doubt.", "r²SCAN+rVV10": -0.58, "HSE06-D3(BJ)": -0.59, "rev-vdW-DF2": -0.51, "RPBE": -0.5}, {"member": "strained by +1.5% in its plane", "note": "Its own record lists a doubt. In one of its states a bare dimer is flat, and the methods disagree on what that costs.", "r²SCAN+rVV10": -0.59, "HSE06-D3(BJ)": -0.58, "rev-vdW-DF2": -0.52, "RPBE": -0.51}, {"member": "strained by +3.0% in its plane", "note": "Its own record lists a doubt. In one of its states a bare dimer is flat, and the methods disagree on what that costs. The program warned of one of its states in rev-vdW-DF2.", "r²SCAN+rVV10": -0.53, "HSE06-D3(BJ)": -0.51, "rev-vdW-DF2": -0.47, "RPBE": -0.45}], "agreement": {"margin": 0.03, "all methods but RPBE": {"on_each_member's_sign": {"agree": 5, "disagree": 0}, "on_each_pair's_order": {"agree": 2, "disagree": 0, "too_close_to_tell": 8}}, "all methods": {"on_each_member's_sign": {"agree": 5, "disagree": 0}, "on_each_pair's_order": {"agree": 2, "disagree": 0, "too_close_to_tell": 8}}, "HSE06-D3(BJ) against r²SCAN+rVV10": {"on_each_member's_sign": {"agree": 5, "disagree": 0}, "on_each_pair's_order": {"agree": 3, "disagree": 0, "too_close_to_tell": 7}, "mean_difference": -0.014, "mean_absolute_difference_as_percent_of_the_mean_size": 4.6, "mean_absolute_difference_in_changes_between_members_as_percent_of_their_mean_size": null}, "rev-vdW-DF2 against r²SCAN+rVV10": {"on_each_member's_sign": {"agree": 5, "disagree": 0}, "on_each_pair's_order": {"agree": 3, "disagree": 0, "too_close_to_tell": 7}, "mean_difference": 0.068, "mean_absolute_difference_as_percent_of_the_mean_size": 12.1, "mean_absolute_difference_in_changes_between_members_as_percent_of_their_mean_size": null}, "RPBE against r²SCAN+rVV10": {"on_each_member's_sign": {"agree": 5, "disagree": 0}, "on_each_pair's_order": {"agree": 3, "disagree": 0, "too_close_to_tell": 7}, "mean_difference": 0.086, "mean_absolute_difference_as_percent_of_the_mean_size": 15.2, "mean_absolute_difference_in_changes_between_members_as_percent_of_their_mean_size": null}}}]}